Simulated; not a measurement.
{"formula": "ZrTaB4", "space_group": "P6/mmm", "property": "relaxed structure and formation energy", "method": {"name": "r²SCAN", "program": "dft", "known_error": "On alloys and other crystals with few anions or none in our tests, it missed measured formation enthalpies by 0.05 eV per atom and volumes by 1.5% on average. Its competing phases and elements may have used one too. Put on one zero, their energies agreed within 0.13 meV per atom in nine of ten, but about one magnetic run in fifty ended in another state."}, "notes": ["A learned potential took the relaxation's first steps, and DFT finished it. No distortion of lower symmetry was looked for, except any that an order of spins or orbitals brings, so the crystal may be unstable against one.", "The values with spin–orbit coupling rest on a further run, with no atom moved. All the others leave it out.", "The hull is built from a list of measured and predicted phases of these elements, in the same method. Most of those were relaxed by a learned potential and then loosely by DFT, which in a few left the potential's cell as it was.", "In our tests the cohesive energies of 22 transition metals missed by 0.4 eV per atom on average, and a compound carries its elements' errors in proportion.", "The states at the Fermi level are averaged over about 0.1 eV.", "The formation energy is relative to ω-Zr (lower in r²SCAN than its usual form), bcc Ta and α-rhombohedral B.", "Our list of phases has no other structure of this formula, so none was compared.", "The relaxed crystal is itself among the listed phases, one from the Materials Project."], "structure": {"cell": {"a": 3.125, "c": 6.846}, "sites": [["Zr", "1a", 0, 0, 0], ["Ta", "1b", 0, 0, 0.5], ["B", "4h", "1/3", "2/3", 0.2601]], "relaxed_in": "r²SCAN", "before_relaxation": {"source": "a calculated one from the Materials Project", "space_group": "P6/mmm", "cell": {"a": 3.126, "c": 6.856}, "sites": [["Zr", "1a", 0, 0, 0], ["Ta", "1b", 0, 0, 0.5], ["B", "4h", "1/3", "2/3", 0.2596]]}}, "values": {"formation_energy_eV_per_atom": -0.89, "energy_above_hull_meV_per_atom": 13, "cohesive_energy_eV_per_atom": 7.29, "band_gap_eV": 0.0, "states_at_fermi_level_per_eV_per_atom": 0.21, "unenhanced_sommerfeld_coefficient_mJ_per_K2_per_mol_of_atoms": 0.5, "density_g_per_cm3": 9.05, "volume_Å3_per_atom": 9.65, "magnetic_order": "none", "formation_energy_with_spin_orbit_eV_per_atom": -0.887, "band_gap_with_spin_orbit_eV": 0.0, "states_at_fermi_level_with_spin_orbit_per_eV_per_atom": 0.21, "dimensions_of_bonding": 3, "is_polar": false, "nearest_neighbours_Å": {"B–B": 1.8, "Ta–B": 2.44, "Zr–B": 2.53}, "neighbours": {"Zr": "12 B at 2.53 Å, 6 Zr at 3.12 Å and 2 Ta at 3.42 Å", "Ta": "12 B at 2.44 Å, 6 Ta at 3.12 Å and 2 Zr at 3.42 Å", "B": "3 B at 1.80 Å, 3 Ta at 2.44 Å and 3 Zr at 2.53 Å"}, "lowest_mixture_of_other_formulas": [{"formula": "ZrB2", "space_group": "P6/mmm", "share_of_atoms": 0.5, "formation_energy_eV_per_atom": -1.063, "structure_is_from": "the Materials Project"}, {"formula": "Ta5B12", "space_group": "R-3m", "share_of_atoms": 0.354, "formation_energy_eV_per_atom": -0.711, "structure_is_from": "our own calculations"}, {"formula": "Ta3B4", "space_group": "Immm", "share_of_atoms": 0.146, "formation_energy_eV_per_atom": -0.827, "structure_is_from": "the Materials Project"}], "energy_above_that_mixture_meV_per_atom": 13}, "notes_on_the_results": {"notes": ["No lower state came from starting with parallel or opposed spins."]}, "run_times": {"relaxation_and_ground_state": ["The learned potential PET-MAD, first guess at the structure, which DFT may not use (6 atoms): 8 s on 4 vCPUs (Intel Xeon).", "r²SCAN single point, 12 runs: from 3 s (6 atoms, 256 k-points, spin-polarised) to 13 s (12 atoms, 360 k-points, spin-polarised, light settings) on 4 vCPUs, summing to 81 s.", "r²SCAN relaxation (6 atoms, 864 k-points, 5 steps): 9 s on 4 vCPUs (Intel Xeon 6975P-C).", "r²SCAN single point with band energies (6 atoms, 1,014 k-points, bands at 300 k-points): 4 s on 16 vCPUs (AMD EPYC).", "r²SCAN single point with density of states (6 atoms, 405 k-points, 3,240-point k-mesh for the density of states): 11 s on 4 vCPUs (Intel Xeon Platinum 8259CL).", "r²SCAN+SOC single point with density of states (6 atoms, 405 k-points, 3,240-point k-mesh for the density of states): 33 s on 4 vCPUs (AMD EPYC 7R43).", "Together these used 11 vCPU-minutes."]}}